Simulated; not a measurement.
{"step": "Si3H8* → SiH3SiHSiH3* + H*", "covered_by": "Cl*, 10 in the cell, or 8.7 a nm²", "face": "NiSi₂(111)", "about": "Part of a network of reactions for the thermal atomic layer deposition of NiSi2 on itself. The slab was cut from the crystal at rev-vdW-DF2's lattice (a = 5.437 Å), and is 10.9 Å thick, with its lowest 50% of atoms held and Si outermost. In rev-vdW-DF2 it had the lowest surface energy of 18 endings of 9 low-index faces that aren't polar, each in its smallest cell, at chemical potentials midway between those of the film's equilibria with its two neighbouring solids. In rev-vdW-DF2's tests of this slab with Cl, CO and an adatom, a finer k-mesh than the energies' moved an energy of adsorption by up to 0.02 eV (2.5%), a wider cell (where the site was the same) by 0.009 eV (1.1%), and more held layers by 0.01 eV (1.2%), where the percentages are of those energies' mean size.", "method": "Plane-wave PAW DFT in our DFT code. rev-vdW-DF2 made the structures and vibrations, from starts that learned potentials proposed, and r²SCAN+rVV10, optB88-vdW and RPBE are single points on those structures. optB88-vdW is close kin to rev-vdW-DF2, so their agreement shows little. RPBE has no dispersion, so it binds large fragments too weakly, to the slab and to each other. A star marks what is adsorbed. Energies are electronic, with no zero-point energy unless they say so. PET-MAD ran with D3 dispersion. The slab is Ni36Si72, with its lowest 54 atoms held, in a cell of 1.15 nm² by 32.5 Å, with a dipole correction. Its k-mesh is 2×2 shifted for structures and 3×3 shifted for energies, which are extrapolated from a Gaussian smearing of 0.2 eV. Each energy had a search for lower electronic states. rev-vdW-DF2's also tested for a magnet, and the other methods have spin only where it found one. In a bond or a structure the slab's atoms are marked (s) and the layer's (l), and z is from the slab's highest atom under the layer alone. Atoms count as bonded within 1.22 times the sum of their covalent radii plus 0.1 Å, and hollows of different stacking aren't told apart. Wavenumbers are with the slab held still, so by the reduced mass the stretch of a bond to one of its atoms is too low, by up to about half where that atom is much the lighter. The layer is held still too, so the stretch of a heavy atom's bond to one of its light atoms can be several times too low. The layer's copies are spectators, and whatever the equation names is added to them. Every structure has that same count, which stay whole on the slab but are arranged anew, and its energy is taken against the layer alone, as its own search arranged it, which needn't be the lowest way. What is added can squeeze the spectators into the rest of a small cell, which can cost more than on a wide face at this coverage. Only a metal atom that is added, bare or in a complex, may bond to spectators, and not if one of its ligands is their like. Any other bond to one counts as another species, and so as another step. Whether such a layer would form, or last at a process's temperature, isn't tested here. Each reactant and product is at its lowest found, in a cell of its own with the whole layer. But Si3H8* was sought by landing the free molecule, so a lower form may lie behind a barrier. A path may pass through such a form, and the values still count from the given one.", "the_layer_alone_in_rev-vdW-DF2": {"copies_by_their_bonds": {"Cl to 1 Si": 9, "Cl to 1 Ni and 1 Si": 1}, "it_rebuilds_the_face": "It moves atoms of the slab by up to about 1.0 Å."}, "search": "The learned potential PET-MAD began 18 scans and 40 guesses with the bonds half made, tried tops in 112 further arrangements of the spectators, and refined the lowest. DFT tried 2 of its lowest paths, and a lower one may exist. Moves between sites, of the spectators too, are taken to be faster than the step.", "known_errors": ["Against 15 barriers of small molecules on Ru, Rh, Ir and NiAl, derived from measurements (three are those of functionals that match molecular beams, one of them RPBE), the mean absolute error was 0.41 eV (46% of the mean size) in rev-vdW-DF2, 0.50 (55%) in r²SCAN+rVV10, 0.35 (39%) in optB88-vdW and 0.16 (18%) in RPBE. On average rev-vdW-DF2 put the 7 from the gas 0.56 eV (77%) too low, the 5 splittings on the surface 0.29 eV (31%) too low and the 3 recombinations 0.28 eV (22%) too high. In rev-vdW-DF2, 29 differences between them of over 0.2 eV (0.87 on average) were 58% off, and 86% had the right sign. So rev-vdW-DF2 missed our pass mark (0.2 eV and 25%, with differences under 50% off and 85% right in sign). RPBE met it. Trends between faces are barely tested. No measured case had a halogen, a precursor or a large ligand, or was on Mo or a silicide.", "That check is of clean faces. Among spectators only two values were checked, water's binding among O on Ru and CO's barrier to burning among O on Rh (with 0.44 of a layer, against the measured 0.5), and the mean absolute error was 0.18 eV (20% of the mean size) in rev-vdW-DF2, 0.33 (37%) in r²SCAN+rVV10, 0.18 (21%) in optB88-vdW and 0.27 (30%) in RPBE. These are too few for a pass.", "A lower arrangement may exist. A fragment that is no step's reactant has seldom had such a start.", "Of 161 random states and tops on covered faces, a search twice as long from another seed found one lower by over 0.1 eV for 29 (18%), by 1.12 eV at most, and only a higher one for 25. It found one for 1 of the 2 that had none.", "In 14 random cases with no spin in the narrower cells, VASP's r²SCAN+rVV10 gave the saddles' heights over their two ends within 0.008 eV of this program's on average (1.0% of their mean size), and 0.04 eV at worst."], "outcome": "The top is a saddle that was converged on DFT's forces, with a negative curvature along its mode. DFT relaxations from its two sides gave the structures before and after it. Those could stop at 0.05 eV/Å, so either may be a shelf and no true minimum.", "top_above_the_reactants_eV": {"covered": {"rev-vdW-DF2": 1.73, "r²SCAN+rVV10": 1.81, "optB88-vdW": 1.81, "RPBE": 2.69, "range": "0.96 eV, 48% of their mean size (0.08 eV without RPBE)"}, "clean": {"rev-vdW-DF2": 0.5, "r²SCAN+rVV10": 0.52, "optB88-vdW": 0.55, "RPBE": 0.6}}, "top_above_the_free_molecule_eV": {"covered": {"rev-vdW-DF2": 1.36, "r²SCAN+rVV10": 1.44, "optB88-vdW": 1.29, "RPBE": 2.91, "range": "1.62 eV, 93% of their mean size (0.15 eV without RPBE)", "signs": "agree"}, "clean": {"rev-vdW-DF2": -0.03, "r²SCAN+rVV10": 0.01, "optB88-vdW": -0.09, "RPBE": 0.9}}, "top_above_the_products_eV": {"covered": {"rev-vdW-DF2": 0.89, "r²SCAN+rVV10": 0.94, "optB88-vdW": 0.96, "RPBE": 0.92, "range": "0.07 eV, 8% of their mean size (0.07 eV without RPBE)"}, "clean": {"rev-vdW-DF2": 1.26, "r²SCAN+rVV10": 1.51, "optB88-vdW": 1.29, "RPBE": 1.34}}, "reaction_energy_eV": {"covered": {"rev-vdW-DF2": 0.83, "r²SCAN+rVV10": 0.86, "optB88-vdW": 0.84, "RPBE": 1.77, "range": "0.94 eV, 87% of their mean size (0.03 eV without RPBE)", "signs": "agree"}, "clean": {"rev-vdW-DF2": -0.76, "r²SCAN+rVV10": -0.99, "optB88-vdW": -0.74, "RPBE": -0.73}}, "rise_of_the_top_from_the_clean_face_eV": {"rev-vdW-DF2": 1.39, "r²SCAN+rVV10": 1.43, "optB88-vdW": 1.38, "RPBE": 2.01, "range": "0.63 eV, 41% of their mean size (0.05 eV without RPBE)", "signs": "agree"}, "rates": {"about": "By transition-state theory, at kT/h over the highest in free energy of the top and the two sides, with no tunnelling, diffusion or count of equivalent paths. Where two fragments meet, a constant is per site, and is to be multiplied by both coverages. The adsorbate's atoms vibrate harmonically on a rigid slab, with imaginary modes and those under 50 cm⁻¹ raised to that, which understates the entropy of what is loosely bound. They leave out the layer's own vibrations and the entropy of its arrangements.", "°C": [200, 300, 400], "forward": {"rev-vdW-DF2_zero_point_change_to_the_top_eV": -0.03, "rev-vdW-DF2_prefactor_over_the_top_at_300_°C_per_s": "3.4e+11", "log10_rate_constant_per_s": {"rev-vdW-DF2": [-6.5, -3.4, -1.1], "r²SCAN+rVV10": [-7.4, -4.1, -1.7], "optB88-vdW": [-7.4, -4.1, -1.7], "RPBE": [-16.8, -11.8, -8.4], "range": [10.3, 8.4, 7.3], "range_without_RPBE": [0.9, 0.7, 0.6]}}, "backward": {"rev-vdW-DF2_zero_point_change_to_the_top_eV": -0.06, "rev-vdW-DF2_prefactor_over_the_top_at_300_°C_per_s": "3.0e+13", "log10_rate_constant_per_s": {"rev-vdW-DF2": [4.5, 6.1, 7.3], "r²SCAN+rVV10": [3.9, 5.7, 6.9], "optB88-vdW": [3.7, 5.5, 6.7], "RPBE": [4.2, 5.9, 7.1], "range": [0.8, 0.6, 0.6], "range_without_RPBE": [0.8, 0.6, 0.6]}}, "from_the_gas": {"about": "Of an ideal gas that is trapped at every collision, and then either leaves or takes this step, on 15 sites a nm². It assumes a free way to where the path begins, which may be a ready hole in the layer, so the real chance may be orders of magnitude lower.", "collisions_per_site_and_s_at_10_Pa": [8400.0, 7600.0, 7000.0], "log10_chance_per_collision_if_the_way_in_is_free": {"rev-vdW-DF2": [-19.4, -16.7, -14.8], "r²SCAN+rVV10": [-20.3, -17.4, -15.4], "optB88-vdW": [-18.7, -16.1, -14.3], "RPBE": [-35.9, -30.3, -26.4], "range": [17.2, 14.2, 12.1], "range_without_RPBE": [1.6, 1.3, 1.1]}}}, "in_rev-vdW-DF2": {"apart": {"Si3H8*": "it lies clear of the slab", "H*": "H to 1 Ni and 1 Si", "SiH3SiHSiH3*": "Si to 1 Si"}, "along_the_path": {"before": {"eV_against_the_top_on_the_structures_mesh": -1.65, "parting_Si5–H6_Å": 1.5, "bonded": "it lies clear of the slab"}, "top": {"eV_against_the_top_on_the_structures_mesh": 0.0, "parting_Si5–H6_Å": 2.08, "bonded": "Si to 1 Si; H to 1 Si"}, "after": {"eV_against_the_top_on_the_structures_mesh": -1.08, "parting_Si5–H6_Å": 3.07, "bonded": "Si to 1 Si; H to 1 Ni and 1 Si"}}, "at_the_top": {"bonds_to_the_slab_Å": {"Si5–Si(s)": [2.73], "H6–Si(s)": [1.56]}, "own_bonds_Å": {"Si1–H2": 1.49, "Si1–H3": 1.49, "Si1–H4": 1.5, "Si1–Si5": 2.36, "Si5–H7": 1.5, "Si5–Si8": 2.37, "Si8–H9": 1.5, "Si8–H10": 1.5, "Si8–H11": 1.49}, "bader_charge_e": -0.23, "bader_charges_e": {"Si1": 2.02, "Si5": 0.66, "Si8": 2.04}, "work_function_eV": {"the_layer_alone": 5.73, "with_it": 5.28}, "wavenumbers_cm-1": "815i 49 65 71 97 108 127 141 166 183 386 401 449 483 513 540 615 674 760 819 855 904 907 911 915 1786 2113 2119 2138 2148 2177 2202 2204", "to_the_nearest_spectators_Å": ["H2–Cl(l) 2.82", "H7–Cl(l) 2.86", "H11–Cl(l) 3.10"], "structure_Å": "Si1 0.00 0.00 3.89; H2 -1.14 0.80 3.38; H3 1.20 0.85 4.11; H4 -0.39 -0.61 5.21; Si5 0.53 -1.95 2.67; H6 0.29 -2.85 0.81; H7 -0.67 -2.83 2.87; Si8 2.28 -2.88 3.97; H9 1.65 -3.99 4.76; H10 2.69 -1.80 4.91; H11 3.48 -3.40 3.26; Si(s) 0.20 -1.52 0.00; Cl(l) -2.45 2.25 1.35; Cl(l) -2.40 -4.62 1.47; Cl(l) 5.48 -4.84 1.38"}}, "notes": ["In RPBE the reactant lies above the free molecule at this structure, so barriers and rates from that state mean little there."], "notes_on_the_results": {"doubts": ["Si3H8*, with the layer, moves an atom of the slab by about 1.03 Å, so it doesn't simply lie on the face as that was cut.", "H*, with the layer, moves an atom of the slab by about 1.37 Å, so it doesn't simply lie on the face as that was cut.", "SiH3SiHSiH3*, with the layer, moves an atom of the slab by about 1.3 Å, so it doesn't simply lie on the face as that was cut.", "The top, with the layer, moves an atom of the slab by about 1.08 Å, so it doesn't simply lie on the face as that was cut."]}, "run_times": ["a search for a fragment's layers with the learned potential PET-MAD (126 atoms): 3,204 s on 16 vCPUs (AMD EPYC).", "anneals by molecular dynamics, and relaxations with a learned potential, and not DFT (118 atoms): 46 s on one shared H100.", "relaxations with a learned potential, and not DFT (118 atoms): 1 s on one shared H100.", "rev-vdW-DF2 relaxation of a slab in our DFT code, 3 runs (118 atoms): 81 to 204 s each on 16 vCPUs (AMD EPYC, Intel Xeon).", "rev-vdW-DF2 single point on a slab in our DFT code, with a search for lower electronic states, 4 runs (118 to 129 atoms): 31 to 1,205 s each on 16 vCPUs (AMD EPYC, Intel Xeon).", "a search for a fragment's poses with the learned potential PET-MAD (119 atoms): 942 s on 16 vCPUs (AMD EPYC).", "a search for a step's saddles with the learned potential PET-MAD, 2 runs (119 to 129 atoms): 1,739 to 3,586 s each on 16 vCPUs (AMD EPYC, Intel Xeon).", "a search for a fragment's poses among spectators with the learned potential PET-MAD (129 atoms): 931 s on 16 vCPUs (AMD EPYC).", "rev-vdW-DF2 search for a saddle and its ends in our DFT code, with the learned potential PET-MAD choosing the steps (129 atoms): 1,918 s on 16 vCPUs (Intel Xeon).", "r²SCAN+rVV10 single point on a slab in our DFT code, with a search for lower electronic states, 2 runs (118 to 129 atoms): 187 to 223 s each on 16 vCPUs (AMD EPYC).", "optB88-vdW single point on a slab in our DFT code, with a search for lower electronic states, 2 runs (118 to 129 atoms): 56 to 60 s each on 16 vCPUs (AMD EPYC).", "RPBE single point on a slab in our DFT code, with a search for lower electronic states, 2 runs (118 to 129 atoms): 86 to 158 s each on 16 vCPUs (AMD EPYC, Intel Xeon).", "rev-vdW-DF2 force constants of an adsorbate by finite differences in our DFT code, 2 runs (129 atoms): 475 to 1,219 s each on 16 vCPUs (AMD EPYC, Intel Xeon)."]}